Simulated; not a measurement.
{"formula": "Mg2TaN3", "space_group": "Cmc2_1", "property": "Seebeck coefficient against doping and temperature", "of": {"carriers": "electrons"}, "method": {"name": "Boltzmann equation at a constant relaxation time, on HSE06's bands with spin–orbit coupling, as our own script fitted them to its levels and r²SCAN's", "program": "The DFT code and BoltzTraP2 26.3.1", "known_error": "In our only tests with gaps over 1 eV in r²SCAN, on three oxides and TiCoSb, whose gaps reach 2.2 eV, it fell short of all 14 measured coefficients, typically by a third."}, "notes": ["BoltzTraP2 interpolated the bands from 318 k-points that symmetry leaves distinct, and misses further points near the edges by about 3 meV.", "Each mass is that of one parabolic band with as many electrons and the same conductivity or Seebeck coefficient.", "While one sign of carrier conducts, the coefficient depends on how the relaxation time changes with energy, and not on its length. The second set of values has scattering in proportion to the density of states, which in doped crystals missed measurements by more, nearly always falling short, and sometimes had the wrong sign.", "Doping only moves the Fermi level in the static crystal's bands, which is crude at 10²¹ per cm³. Phonon drag and polarons are left out, and whether the crystal can be so doped or so heated isn't calculated.", "The remaining notes are on the crystal's structure and ground state.", "The gap in r²SCAN is typically 20 to 30% too narrow, by our tests."], "caution": "Some of these results are doubtful; see the notes after them.", "values": {"net_doping_per_cm3": [1e+18, 1e+19, 1e+20, 1e+21], "seebeck_coefficient_microvolt_per_K": {"300 K": [-516, -320, -146, -59], "600 K": [-630, -432, -245, -105], "900 K": [-698, -500, -306, -139]}, "seebeck_coefficient_with_scattering_by_density_of_states_microvolt_per_K": {"300 K": [-453, -259, -90, -6], "600 K": [-548, -351, -163, -47], "900 K": [-615, -417, -225, -88]}, "seebeck_coefficient_by_axis_microvolt_per_K": {"a": {"300 K": [-500, -303, -123, 16], "600 K": [-577, -379, -185, -11], "900 K": [-626, -427, -232, -61]}, "b": {"300 K": [-508, -312, -136, -27], "600 K": [-601, -403, -212, -50], "900 K": [-652, -454, -259, -82]}, "c": {"300 K": [-521, -325, -152, -68], "600 K": [-642, -445, -257, -116], "900 K": [-711, -513, -320, -148]}}, "conductivity_over_relaxation_time_1e18_per_ohm_m_s": {"300 K": [0.03, 0.3, 2.9, 21], "600 K": [0.026, 0.26, 2.5, 20], "900 K": [0.022, 0.22, 2.2, 18]}, "conductivity_over_relaxation_time_by_axis_1e18_per_ohm_m_s": {"a": {"300 K": [0.011, 0.11, 0.92, 2.7], "600 K": [0.0071, 0.07, 0.62, 2.3], "900 K": [0.0045, 0.044, 0.41, 1.9]}, "b": {"300 K": [0.016, 0.16, 1.5, 7.6], "600 K": [0.012, 0.12, 1.1, 6.1], "900 K": [0.0087, 0.087, 0.82, 5.1]}, "c": {"300 K": [0.064, 0.64, 6.2, 53], "600 K": [0.059, 0.59, 5.7, 50], "900 K": [0.054, 0.54, 5.3, 48]}}, "fermi_level_above_the_conduction_band_bottom_eV": {"300 K": [-0.09, -0.03, 0.05, 0.22], "600 K": [-0.24, -0.12, 0.01, 0.2], "900 K": [-0.43, -0.25, -0.06, 0.17]}, "conductivity_mass_in_electron_masses": {"300 K": [0.93, 0.94, 0.99, 1.3], "600 K": [1.1, 1.1, 1.1, 1.4], "900 K": [1.3, 1.3, 1.3, 1.5]}, "seebeck_mass_in_electron_masses": {"300 K": [1.2, 1.2, 1.3, 2.0], "600 K": [1.4, 1.4, 1.5, 1.9], "900 K": [1.6, 1.6, 1.7, 1.8]}, "highest_power_factor_over_relaxation_time_1e10_W_per_m_K2_s": {"300 K": 7.4, "600 K": 22, "900 K": 35}, "doping_at_that_power_factor_per_cm3": {"300 K": 9e+20, "600 K": 7e+20, "900 K": 9e+20}, "seebeck_coefficient_at_that_power_factor_microvolt_per_K": {"300 K": -61, "600 K": -120, "900 K": -149}, "with_a_coefficient_of_at_least_100_microvolt_per_K": {"highest_power_factor_over_relaxation_time_1e10_W_per_m_K2_s": {"300 K": 6.5}, "doping_at_that_power_factor_per_cm3": {"300 K": 2e+20}, "seebeck_coefficient_at_that_power_factor_microvolt_per_K": {"300 K": -100}}, "gap_of_these_bands_eV": 4.14}, "structure": {"cell": {"a": 10.123, "b": 5.94, "c": 5.259}, "sites": [["Mg", "8b", 0.1696, 0.1612, 0], ["Ta", "4a", 0, 0.3321, 0.4995], ["N", "4a", 0, 0.3498, 0.876], ["N", "8b", 0.1557, 0.176, 0.3994]], "relaxed_in": "r²SCAN", "starting_structure": "a calculated one from the Materials Project"}, "ground_state": {"method": "r²SCAN", "program": "dft", "energy_above_hull_meV_per_atom": 53, "magnetic_order": "none"}, "notes_on_the_results": {"notes": ["The bands are r²SCAN's, corrected by a fit to HSE06's own levels at 42 k-points. Near the edges the fit misses a point that is left out of it by about 3 meV, on average.", "The bands have a gap of 4.14 eV, against a gap of 3.37 eV in r²SCAN with spin–orbit coupling.", "Within 0.3 eV of their bottom, the conduction bands have minima at the zone-boundary point k = (1, 0, 0) (one valley). Here k is in the reciprocal axes of the conventional cell. Valleys with a barrier of under 15 meV between them count as one.", "The values without an axis are for grains of all orientations side by side. It can conduct under 5% as well along a as it does at best, so the coefficient there is of little use.", "The highest power factor is sought among the dopings of 10¹⁷ to 10²¹ per cm³ that give the coefficient the carriers' own sign, and leave the Fermi level within 0.5 eV of the gap. At 300 K its coefficient is under 100 μV/K in size, so the carriers' own conduction of heat would leave a poor thermoelectric.", "The remaining notes are on the crystal's structure and ground state.", "The crystal lies 53 meV per atom above another structure of this formula, one built by analogy with a form of Mg₂NbN₃, in space group C2/m."]}, "run_times": {"this_property": ["r²SCAN+SOC single point with band energies, 6 runs (12 atoms, 72 k-points): from 10 s (bands at 36 k-points) to 87 s (bands at 104 k-points) on 16 vCPUs, summing to 3.7 min.", "Gaussian-process model of a hybrid's correction to the bands, 3 runs: 2 to 3 s each on 4 vCPUs (Intel Xeon), summing to 8 s.", "HSE06+SOC single point with band energies, 2 runs (12 atoms, 36 k-points, light settings): 2.6 min (bands at 18 k-points) and 3.1 min (bands at 12 k-points) on 16 vCPUs (Intel Xeon).", "BoltzTraP2, band interpolation and Boltzmann transport (12 atoms, 20 bands, 318 irreducible k-points): 10 s on 4 vCPUs (Intel Xeon).", "BoltzTraP2, band interpolation and search for valleys (12 atoms, 20 bands, 318 irreducible k-points): 3 s on 4 vCPUs (Intel Xeon).", "Together these used 2.5 vCPU-hours."]}}